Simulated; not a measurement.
{"material": "amorphous Sn₇₀Mg₃₀ oxide", "family": "amorphous oxide semiconductors", "design": {"base": "Sn", "second": "Mg", "second_percent": 30, "third": null, "third_percent": 0, "fourth": null, "fourth_percent": 0}, "nominal_atomic_percent": {"Mg": 11.11, "O": 62.96, "Sn": 25.93}, "method": "One cell of this glass, which learned potentials quenched from the melt and DFT then relaxed. One cell's values scatter about the glass's. Springs kept the hot anions from pairing. So fast a quench leaves more disorder than a real glass has, and the composition may really crystallise or unmix. VASP then calculated the cells in r²SCAN+rVV10 at one k-point, without spin. A cell counts as relaxed if no force is over 0.15 eV/Å. A learned potential proposes how the ions follow a strain or a field, and directions in which it slides are pinned. That can leave one cell's modulus a fifth too high. The moduli are Voigt's averages, an upper bound. Neighbours are counted within 1.32 times the cation's usual distance to its three nearest anions, and their means are over the cations. The mean bond length averages each kind of bond's median. The formation energy is from the elements' crystals and molecules, whose runs had their own cutoff and k-meshes, with no correction. The electrons' responses are plain r²SCAN's. ε∞ is from our DFT code, by perturbation theory on a 3×3×3 mesh, with the cells as VASP had relaxed them. The ions' part of κ is VASP's, with Born charges from a finite field at one k-point. The spectrum is VASP's, of independent electrons on a 3×3×3 mesh, with the empty bands raised by HSE06's shift. Tauc's line is fitted where α is 30,000 to 200,000 per cm, and no gap is given where it ends well below the cells' lowest transitions. The index is at 633 nm, from our DFT code's ε∞, with that spectrum's dispersion.", "check_against_measurements": {"summary": "Against measurements on dense films and bulk glasses of oxides and oxynitrides, this method's mean error, and its root-mean-square error in a change, were: density 1% low and 5% (45 cases); Young's modulus 18% low and 21% (29 cases); index 1% high and 3% (34 cases); dielectric constant κ 3% low and 37% (76 cases); Tauc gap 13% low and 23% (31 cases, and 1 with no value). Over amorphous materials of all sorts, they were 1% high and 2% for 50 bond lengths, and 1% high and 13% for 53 coordination numbers. No formation energy or thermal conductivity was compared. Those cases had ε∞ from VASP's finite field at one k-point, so the index and κ with our DFT code's ε∞ haven't been compared with measurements.", "properties": {"density": {"bar": "met", "least_change_taken_as_resolved": "12%"}, "Young's modulus": {"bar": "missed, with an error in a change of 21% (23% among films), against a bar of 11% and 64% for predicting no change", "least_change_taken_as_resolved": "26%"}, "refractive index": {"bar": "missed, with an error in a change of 4.1% among films, against a bar of 3.5% and 19% for predicting no change", "least_change_taken_as_resolved": "7%"}, "dielectric constant κ": {"bar": "missed, with an error in a change of 37% (45% among films), against a bar of 15% and 90% for predicting no change", "least_change_taken_as_resolved": "57%"}, "mean bond length": {"bar": "missed, with an error in a change of 2.7% among films, against a bar of 2% and 22% for predicting no change", "least_change_taken_as_resolved": "4%"}, "mean coordination number": {"bar": "missed, with an error in a change of 13% (15% among films), against a bar of 10% and 69% for predicting no change", "least_change_taken_as_resolved": "17%"}}}, "atoms_in_the_cell": {"Mg": 11, "O": 63, "Sn": 26}, "density_g_per_cm3": 5.962, "youngs_modulus_gpa": 139.961, "mean_coordination": 5.811, "mean_bond_length_angstrom": 2.073, "formation_energy_ev_per_atom": -2.026, "static_dielectric_constant": 14.671, "refractive_index": 2.05, "bulk_modulus_gpa": 126.461, "shear_modulus_gpa": 53.195, "electronic_dielectric_constant": 4.028, "hse06_gap_between_levels_at_gamma_ev": 2.716, "failures": [], "structure_from_the_learned_potential": {"cubic_cell_side_angstrom": 10.684, "positions_angstrom": {"Mg": [[6.713, 3.697, 2.896], [4.283, 5.854, 1.036], [8.672, 2.213, 0.483], [4.02, 4.489, 4.3], [7.909, 8.728, 4.979], [9.106, 9.328, 1.936], [0.608, 3.636, 3.945], [3.471, 7.033, 6.13], [8.998, 3.777, 5.669], [0.457, 4.101, 0.57], [0.644, 9.225, 3.997]], "O": [[5.949, 7.11, 1.223], [4.616, 6.484, 4.657], [10.189, 2.25, 4.981], [10.288, 2.735, 2.355], [1.169, 8.107, 2.456], [2.52, 4.957, 1.412], [7.544, 2.0, 2.055], [5.022, 9.456, 2.229], [9.364, 3.774, 10.286], [3.716, 0.212, 6.232], [2.004, 7.708, 0.125], [9.722, 4.941, 4.326], [6.951, 7.741, 9.544], [3.601, 0.973, 8.979], [10.32, 7.203, 7.488], [3.618, 7.282, 2.356], [4.28, 8.357, 7.498], [6.79, 4.887, 9.444], [0.99, 1.184, 8.324], [10.068, 4.216, 7.376], [6.404, 0.876, 6.736], [7.423, 9.332, 7.057], [8.742, 7.395, 1.381], [7.376, 4.039, 6.841], [0.874, 5.519, 9.948], [1.947, 8.057, 5.218], [4.188, 6.267, 9.791], [10.679, 10.003, 5.877], [7.36, 10.07, 1.064], [7.361, 2.008, 9.524], [7.694, 2.61, 4.582], [7.143, 6.882, 3.982], [2.585, 4.01, 8.009], [7.809, 10.456, 3.683], [9.397, 9.819, 8.567], [2.359, 2.319, 3.05], [5.237, 1.352, 3.935], [4.887, 1.368, 1.075], [4.824, 5.671, 7.002], [10.268, 9.03, 0.228], [8.973, 1.812, 7.45], [2.072, 5.002, 4.284], [10.132, 0.996, 0.229], [4.535, 3.529, 10.361], [5.812, 8.944, 4.926], [6.108, 10.441, 9.22], [9.51, 8.151, 3.865], [1.793, 1.84, 5.849], [2.187, 6.767, 7.63], [7.869, 6.902, 6.516], [4.087, 9.084, 10.524], [1.65, 9.224, 8.541], [4.008, 2.834, 5.569], [10.366, 0.055, 2.894], [5.127, 2.865, 7.897], [4.809, 4.2, 2.396], [0.046, 5.755, 1.851], [9.132, 6.495, 9.632], [2.44, 10.313, 3.307], [1.882, 10.564, 0.597], [5.984, 4.321, 4.686], [7.817, 4.993, 1.899], [1.766, 2.59, 0.485]], "Sn": [[0.036, 1.19, 6.599], [0.891, 1.242, 1.726], [0.017, 7.117, 0.241], [3.161, 7.892, 9.157], [5.342, 9.804, 6.666], [5.271, 1.657, 9.749], [9.0, 6.303, 3.108], [6.377, 5.916, 5.778], [3.271, 1.099, 4.452], [3.48, 3.082, 1.392], [4.703, 4.697, 8.705], [7.805, 0.361, 8.204], [0.918, 5.251, 8.039], [6.049, 2.618, 5.824], [7.544, 6.131, 0.232], [2.814, 9.088, 1.584], [3.042, 2.061, 7.446], [8.493, 7.847, 8.183], [5.406, 7.743, 3.3], [8.971, 1.464, 3.535], [0.957, 8.479, 6.828], [0.446, 10.43, 9.723], [6.233, 0.444, 2.46], [6.033, 8.981, 0.098], [1.841, 6.263, 2.804], [8.368, 3.744, 8.605]]}}, "structure_relaxed_by_dft": {"cubic_cell_side_angstrom": 10.67, "positions_angstrom": {"Mg": [[6.699, 3.695, 2.887], [4.256, 5.852, 1.035], [8.657, 2.223, 0.481], [4.011, 4.482, 4.298], [7.902, 8.727, 4.962], [9.108, 9.313, 1.921], [0.617, 3.629, 3.943], [3.471, 7.015, 6.116], [8.986, 3.765, 5.663], [0.462, 4.104, 0.579], [0.637, 9.222, 3.982]], "O": [[5.935, 7.093, 1.232], [4.606, 6.468, 4.64], [10.177, 2.248, 4.969], [10.274, 2.74, 2.346], [1.153, 8.11, 2.441], [2.501, 4.952, 1.439], [7.528, 1.996, 2.05], [5.017, 9.444, 2.236], [9.357, 3.781, 10.274], [3.711, 0.206, 6.231], [1.997, 7.703, 0.116], [9.719, 4.935, 4.328], [6.945, 7.735, 9.535], [3.581, 0.977, 8.994], [10.305, 7.194, 7.477], [3.605, 7.282, 2.358], [4.274, 8.342, 7.483], [6.781, 4.886, 9.424], [0.988, 1.192, 8.31], [10.061, 4.196, 7.365], [6.398, 0.872, 6.726], [7.42, 9.321, 7.045], [8.725, 7.387, 1.376], [7.364, 4.034, 6.828], [0.876, 5.509, 9.931], [1.943, 8.027, 5.183], [4.178, 6.261, 9.776], [10.669, 9.987, 5.857], [7.354, 10.047, 1.072], [7.356, 2.015, 9.516], [7.686, 2.601, 4.58], [7.142, 6.872, 3.973], [2.584, 3.997, 8.001], [7.802, 10.446, 3.689], [9.383, 9.814, 8.556], [2.349, 2.319, 3.05], [5.226, 1.345, 3.936], [4.88, 1.361, 1.08], [4.818, 5.659, 6.985], [10.248, 9.015, 0.207], [8.956, 1.805, 7.429], [2.065, 4.999, 4.308], [10.118, 1.002, 0.223], [4.537, 3.536, 10.356], [5.803, 8.925, 4.913], [6.096, 10.427, 9.215], [9.502, 8.147, 3.858], [1.787, 1.833, 5.841], [2.187, 6.752, 7.61], [7.85, 6.887, 6.526], [4.08, 9.069, 10.514], [1.649, 9.216, 8.513], [4.001, 2.832, 5.564], [10.354, 0.059, 2.882], [5.125, 2.85, 7.892], [4.8, 4.2, 2.393], [0.045, 5.755, 1.857], [9.121, 6.475, 9.614], [2.44, 10.3, 3.306], [1.876, 10.548, 0.596], [5.975, 4.313, 4.67], [7.813, 4.976, 1.896], [1.768, 2.59, 0.476]], "Sn": [[0.03, 1.185, 6.584], [0.894, 1.246, 1.719], [0.019, 7.104, 0.241], [3.153, 7.883, 9.14], [5.342, 9.783, 6.653], [5.265, 1.656, 9.741], [8.993, 6.294, 3.105], [6.374, 5.9, 5.766], [3.263, 1.101, 4.452], [3.474, 3.08, 1.388], [4.696, 4.69, 8.689], [7.79, 0.366, 8.199], [0.925, 5.234, 8.024], [6.039, 2.611, 5.815], [7.533, 6.115, 0.234], [2.812, 9.08, 1.583], [3.031, 2.045, 7.446], [8.485, 7.84, 8.178], [5.401, 7.721, 3.289], [8.962, 1.469, 3.519], [0.957, 8.458, 6.802], [0.451, 10.42, 9.705], [6.225, 0.44, 2.465], [6.023, 8.965, 0.104], [1.833, 6.273, 2.833], [8.358, 3.751, 8.593]]}}, "run_times": ["r²SCAN response to a field in our DFT code, 4 runs (100 atoms): 26 to 29 s each on one H100."]}